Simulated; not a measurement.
{"formula": "Tl2ThAs2O6", "space_group": "C2/m", "property": "refractive index and optical absorption", "method": {"name": "r²SCAN+rVV10 by independent particles, moved to HSE06's gap, without excitons, local fields, phonons or spin–orbit coupling", "program": "dft", "known_error": "In our tests on 54 crystals with direct gaps over 1.2 eV, it missed the refractive index measured below the gap by 3% on average, while Abbe numbers were about a quarter too high, and absorption near the edge was often only half the measured."}, "notes": ["Local fields would lower the index and the absorption most for light polarised perpendicular to its layers. In our tests on four layered semiconductors, that index less the one within the layers was 0.2 to 0.6 too high, so a large birefringence may be half the real one, and a small one many times too small or of the wrong sign. If p, d or f levels of Tl form a band edge, spin–orbit coupling mixes them, which can brighten a weak or forbidden transition, though not one that parity forbids, and can shrink the spread between polarisations.", "The onsets share the error of HSE06's gap. In our tests on 56 compounds of Tl, Pb or Bi, HSE06 without spin–orbit coupling missed the measured gap by 0.5 eV on average, and was usually too wide.", "Coordinates of k are in the reciprocal axes of the conventional cell.", "The remaining notes are on the crystal's structure and ground state.", "The gap in r²SCAN+rVV10 is typically 20 to 30% too narrow, by our tests.", "With spin–orbit coupling a gap in r²SCAN+rVV10 is usually too narrow, so it needn't be nearer the real one than the gap without."], "caution": "Some of these results are doubtful; see the notes after them.", "structure": {"cell": {"a": 10.494, "b": 6.055, "c": 6.874, "beta": 100.65}, "sites": [["Tl", "4i", 0.3095, 0, 0.797], ["Th", "2a", 0, 0, 0], ["As", "4i", 0.3711, 0, 0.3067], ["O", "4i", 0.2099, 0, 0.1708], ["O", "8j", 0.0661, 0.2799, 0.8157]], "relaxed_in": "r²SCAN+rVV10", "starting_structure": "a calculated one from the Alexandria database"}, "values": {"refractive_index_at_long_wavelengths": 2.05, "electronic_permittivity": 4.21, "refractive_index_at_589_nm": 2.12, "refractive_index_at_589_nm_by_polarisation": {"at 23° from c": 2.09, "along b": 2.11, "at 13° from a": 2.15}, "birefringence_at_long_wavelengths": 0.064, "birefringence_at_589_nm": 0.064, "abbe_number": 22, "onset_of_direct_absorption_at_1_per_μm_eV": 4.05, "onset_above_band_gap_eV": 0.6, "onset_of_direct_absorption_at_10_per_μm_eV": 4.68, "direct_absorption_at_589_nm_per_μm": 0, "efficiency_of_an_ideal_solar_cell_0.5_μm_thick_by_direct_absorption_percent": 0.2}, "ground_state": {"method": "r²SCAN+rVV10", "program": "dft", "energy_above_hull_meV_per_atom": 68, "magnetic_order": "none"}, "notes_on_the_results": {"notes": ["Every transition is moved up by 0.70 eV, which makes the least direct gap 3.62 eV, as in HSE06. The band gap in HSE06 is 3.45 eV, and without phonons nothing is absorbed between the two.", "The transition across r²SCAN+rVV10's least direct gap, at a point near k = (0.99, 0.3, 0.03), is weak: its Kane energy 2|p|²/m is 0.05 eV, as a mean over polarisations. The first transition at that point whose mean Kane energy is 1 eV or more lies 1.26 eV higher.", "Direct absorption that is under 1 per μm, but can still matter in a thick piece, begins at the least direct gap of 3.62 eV.", "Some polarisation reaches 1 per μm at 3.89 eV, and at 4.40 eV all of them do, a spread of 0.51 eV. The first polarisation lies at 26° from c and the last along b, 90° apart.", "Up to 11 eV, the mean ε₂, smoothed by 0.1 eV, has peaks of 5.7 at 6.5 eV and 6.0 at 7.6 eV.", "Spin–orbit coupling, which is left out, narrows the least direct gap by 0.17 eV, and may move the onsets by as much."]}, "run_times": {"this_property": ["HSE06 single point with band energies (11 atoms, 48 k-points, bands at 4 k-points): 20 s on 16 vCPUs (Intel Xeon).", "r²SCAN+rVV10 single point with independent-particle optics (11 atoms, 72 k-points, 106 bands, k·p interpolation between the k-points): 64 s on 4 vCPUs (Intel Xeon).", "r²SCAN+rVV10 single point with independent-particle optics (11 atoms, 72 k-points, 1 k-point for the optics, 33 empty bands): 34 s on 4 vCPUs (Intel Xeon).", "Together these used 12 vCPU-minutes."]}}